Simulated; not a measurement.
{"material": "amorphous Hf₈₉Ta₁₁ oxide", "family": "amorphous high-κ oxides", "design": {"base": "Hf", "second": "Ta", "second_percent": 11, "third": null, "third_percent": 0, "fourth": null, "fourth_percent": 0, "nitrogen": 0}, "nominal_atomic_percent": {"Hf": 29.13, "O": 67.27, "Ta": 3.6}, "method": "One cell of this glass, which learned potentials quenched from the melt and DFT then relaxed. One cell's values scatter about the glass's. Springs kept the hot anions from pairing. So fast a quench leaves more disorder than a real glass has, and the composition may really crystallise or unmix. VASP then calculated the cells in r²SCAN+rVV10 at one k-point, without spin. A cell counts as relaxed if no force is over 0.15 eV/Å. A learned potential proposes how the ions follow a strain or a field, and directions in which it slides are pinned. That can leave one cell's modulus a fifth too high. The moduli are Voigt's averages, an upper bound. Neighbours are counted within 1.32 times the cation's usual distance to its three nearest anions, and their means are over the cations. The mean bond length averages each kind of bond's median. The formation energy is from the elements' crystals and molecules, whose runs had their own cutoff and k-meshes, with no correction. The electrons' responses are plain r²SCAN's. The spectrum is of independent electrons on a finer mesh, with the empty bands raised by HSE06's shift. Tauc's line is fitted where α is 30,000 to 200,000 per cm, and no gap is given where it ends well below the cells' lowest transitions. The index is at 633 nm, from ε∞ in a finite field, with that spectrum's dispersion.", "check_against_measurements": {"summary": "Against measurements on dense films and bulk glasses of oxides and oxynitrides, this method's mean error, and its root-mean-square error in a change, were: density 1% low and 5% (45 cases); Young's modulus 18% low and 21% (29 cases); index 1% high and 3% (34 cases); dielectric constant κ 3% low and 37% (76 cases); Tauc gap 13% low and 23% (31 cases, and 1 with no value). Over amorphous materials of all sorts, they were 1% high and 2% for 50 bond lengths, and 1% high and 13% for 53 coordination numbers. No formation energy or thermal conductivity was compared.", "properties": {"density": {"bar": "met", "least_change_taken_as_resolved": "12%"}, "Young's modulus": {"bar": "missed, with an error in a change of 21% (23% among films), against a bar of 11% and 64% for predicting no change", "least_change_taken_as_resolved": "26%"}, "refractive index": {"bar": "missed, with an error in a change of 4.1% among films, against a bar of 3.5% and 19% for predicting no change", "least_change_taken_as_resolved": "7%"}, "dielectric constant κ": {"bar": "missed, with an error in a change of 37% (45% among films), against a bar of 15% and 90% for predicting no change", "least_change_taken_as_resolved": "57%"}, "Tauc gap": {"bar": "missed, with an error in a change of 23%, against a bar of 9% and 39% for predicting no change", "least_change_taken_as_resolved": "26%"}, "mean bond length": {"bar": "missed, with an error in a change of 2.7% among films, against a bar of 2% and 22% for predicting no change", "least_change_taken_as_resolved": "4%"}, "mean coordination number": {"bar": "missed, with an error in a change of 13% (15% among films), against a bar of 10% and 69% for predicting no change", "least_change_taken_as_resolved": "17%"}}}, "atoms_in_the_cell": {"Hf": 29, "O": 68, "Ta": 4}, "density_g_per_cm3": 9.41, "youngs_modulus_gpa": 149.145, "mean_coordination": 6.364, "mean_bond_length_angstrom": 2.092, "formation_energy_ev_per_atom": -3.637, "bulk_modulus_gpa": 142.498, "shear_modulus_gpa": 56.257, "failures": [], "structure_from_the_learned_potential": {"cubic_cell_side_angstrom": 10.766, "positions_angstrom": {"Hf": [[2.532, 6.608, 1.759], [7.914, 6.094, 9.148], [10.096, 8.013, 7.454], [0.682, 4.577, 4.323], [5.873, 6.435, 1.373], [4.268, 9.273, 2.131], [0.863, 5.97, 9.339], [1.052, 1.155, 3.445], [8.476, 1.179, 2.993], [9.68, 0.464, 6.511], [9.339, 5.959, 1.675], [3.515, 3.304, 6.161], [4.173, 8.642, 9.069], [1.218, 9.022, 10.731], [4.691, 5.374, 9.342], [9.495, 0.349, 10.446], [10.594, 3.104, 0.996], [2.583, 3.069, 9.168], [4.885, 9.993, 5.85], [8.089, 8.454, 4.653], [8.129, 8.923, 1.318], [4.388, 1.464, 3.489], [7.609, 3.075, 10.568], [1.782, 0.209, 8.017], [3.269, 3.512, 1.577], [7.235, 9.84, 8.309], [9.822, 3.541, 7.63], [8.031, 4.835, 4.499], [5.656, 6.897, 6.303]], "O": [[8.537, 9.436, 6.361], [0.101, 1.7, 7.46], [8.734, 3.994, 1.361], [4.109, 5.346, 0.932], [3.848, 6.798, 7.913], [2.263, 9.147, 8.947], [2.059, 4.829, 2.651], [5.436, 10.27, 9.264], [4.254, 3.802, 8.03], [9.793, 5.415, 3.568], [2.689, 1.502, 2.207], [8.411, 2.122, 6.674], [6.555, 3.957, 5.725], [2.716, 5.071, 9.559], [8.184, 7.992, 8.381], [4.065, 10.217, 3.941], [0.634, 0.066, 9.84], [4.302, 7.231, 2.54], [9.874, 4.291, 5.754], [4.809, 1.848, 5.545], [7.218, 5.724, 2.765], [0.808, 9.856, 3.766], [9.606, 2.39, 10.132], [5.063, 0.527, 1.625], [6.48, 0.332, 6.671], [6.304, 5.93, 8.004], [5.168, 7.244, 10.207], [8.073, 2.856, 4.069], [10.108, 7.851, 5.238], [0.76, 4.015, 8.559], [8.897, 0.189, 8.475], [6.489, 4.927, 10.543], [7.58, 6.567, 5.503], [6.182, 8.488, 1.696], [10.755, 7.933, 9.427], [9.707, 5.924, 8.146], [6.296, 1.772, 9.873], [6.51, 1.051, 3.952], [9.953, 0.927, 4.536], [1.637, 3.08, 0.286], [2.446, 2.124, 4.621], [7.788, 9.863, 10.386], [2.101, 7.137, 10.643], [0.259, 3.058, 3.112], [4.711, 3.298, 2.897], [3.778, 7.998, 5.645], [8.125, 9.968, 3.139], [1.588, 6.803, 4.411], [1.961, 4.651, 5.877], [3.416, 10.316, 7.046], [6.142, 8.536, 4.943], [2.48, 2.137, 7.355], [0.427, 6.978, 1.977], [10.583, 5.229, 0.193], [9.127, 7.796, 2.893], [4.204, 2.854, 10.677], [10.421, 1.156, 1.755], [2.225, 8.676, 2.019], [3.084, 1.026, 9.509], [8.216, 4.027, 8.854], [4.278, 5.438, 5.759], [10.091, 9.437, 0.85], [3.74, 9.654, 0.199], [8.046, 6.978, 0.416], [1.198, 6.902, 7.318], [5.631, 8.644, 7.443], [0.328, 9.804, 7.074], [7.984, 1.378, 1.086]], "Ta": [[4.729, 0.863, 10.505], [0.345, 8.088, 3.602], [2.697, 6.578, 6.167], [6.831, 2.106, 5.579]]}}, "structure_relaxed_by_dft": {"cubic_cell_side_angstrom": 10.723, "positions_angstrom": {"Hf": [[2.508, 6.535, 1.775], [7.878, 6.085, 9.142], [10.05, 7.971, 7.421], [0.718, 4.342, 4.381], [5.869, 6.358, 1.419], [4.248, 9.17, 2.121], [0.888, 5.963, 9.317], [0.979, 1.213, 3.395], [8.493, 1.211, 3.001], [9.633, 0.456, 6.488], [9.334, 5.915, 1.731], [3.411, 3.366, 6.121], [4.148, 8.504, 9.076], [1.245, 9.01, 10.672], [4.679, 5.301, 9.343], [9.463, 0.326, 10.4], [10.549, 3.107, 0.9], [2.569, 3.042, 9.137], [4.832, 9.901, 5.79], [8.071, 8.438, 4.613], [8.101, 8.865, 1.305], [4.749, 1.402, 3.28], [7.544, 3.06, 10.524], [1.757, 0.214, 7.937], [3.308, 3.485, 1.595], [7.177, 9.82, 8.267], [9.772, 3.498, 7.68], [8.079, 4.834, 4.561], [5.657, 6.84, 6.274]], "O": [[8.407, 9.472, 6.313], [0.1, 1.678, 7.455], [8.684, 4.012, 1.271], [4.087, 5.306, 0.942], [3.813, 6.741, 7.906], [2.293, 9.133, 8.849], [2.103, 4.755, 2.725], [5.369, 10.155, 9.223], [4.209, 3.811, 7.972], [9.816, 5.343, 3.595], [2.809, 1.593, 2.478], [8.348, 2.093, 6.706], [6.585, 4.005, 5.833], [2.701, 5.03, 9.579], [8.146, 7.965, 8.343], [4.131, 10.207, 3.856], [0.647, 0.07, 9.798], [4.273, 7.16, 2.559], [9.821, 4.208, 5.785], [4.71, 2.039, 5.282], [7.241, 5.7, 2.807], [0.817, 9.9, 3.774], [9.535, 2.365, 10.015], [5.175, 0.422, 1.517], [6.292, 0.419, 6.712], [6.263, 5.918, 8.008], [5.174, 7.178, 10.223], [7.94, 2.865, 4.081], [10.082, 7.889, 5.216], [0.748, 3.978, 8.601], [8.864, 0.16, 8.434], [6.445, 4.891, 10.537], [7.615, 6.569, 5.538], [6.167, 8.41, 1.729], [0.011, 7.909, 9.402], [9.679, 5.887, 8.157], [6.309, 1.695, 9.736], [6.614, 0.92, 4.06], [9.898, 0.98, 4.525], [1.701, 2.972, 0.339], [1.803, 2.574, 4.738], [7.733, 9.83, 10.348], [2.167, 7.147, 10.59], [0.057, 3.045, 2.947], [4.977, 3.228, 2.635], [3.817, 8.005, 5.641], [8.154, 9.946, 3.079], [1.656, 6.898, 4.404], [1.91, 4.769, 5.988], [3.265, 10.391, 6.769], [6.129, 8.466, 4.89], [2.465, 2.147, 7.318], [0.45, 6.928, 1.982], [10.644, 5.184, 0.247], [9.109, 7.746, 2.881], [4.235, 2.838, 10.601], [10.434, 1.086, 1.677], [2.187, 8.613, 2.071], [3.083, 1.005, 9.429], [8.143, 4.027, 8.83], [4.248, 5.442, 5.689], [10.059, 9.361, 0.83], [3.639, 9.611, 0.222], [8.032, 6.919, 0.433], [1.176, 6.929, 7.311], [5.579, 8.595, 7.418], [0.29, 9.758, 7.048], [7.977, 1.413, 1.092]], "Ta": [[4.73, 0.837, 10.389], [0.397, 8.108, 3.564], [2.668, 6.612, 6.149], [6.768, 2.147, 5.638]]}}, "run_times": ["melt and quench on the learned potential PET-MAD-S 1.6 (with VASP's single points, to correct its pressure), 6 runs (97 to 101 atoms): 5,211 to 7,872 s each on 4 vCPUs (AMD EPYC, Intel Xeon).", "r²SCAN+rVV10 relaxation in VASP, 6 runs (97 to 101 atoms): 341 to 1,089 s each on 16 vCPUs (AMD EPYC, Intel Xeon).", "r²SCAN response to a field in VASP, 4 runs (97 to 101 atoms): 1,085 to 1,939 s each on 16 vCPUs (AMD EPYC, Intel Xeon).", "r²SCAN+rVV10 force constants in VASP, 4 runs (97 to 101 atoms): 641 to 941 s each on 16 vCPUs (AMD EPYC).", "r²SCAN+rVV10 elastic constants in VASP, 6 runs (97 to 101 atoms): 815 to 1,327 s each on 16 vCPUs (AMD EPYC).", "HSE06 levels in VASP, 4 runs (97 to 101 atoms): 219 to 303 s each on 16 vCPUs (AMD EPYC, Intel Xeon).", "r²SCAN optical spectrum in VASP, 4 runs (97 to 101 atoms): 448 to 874 s each on 16 vCPUs (AMD EPYC, Intel Xeon)."]}